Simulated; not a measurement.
{"material": "amorphous Sb₃₈As₂₀Te₄₂", "family": "infrared chalcogenide glasses", "design": {"base": "Te", "second": "As", "second_percent": 20, "third": "Sb", "third_percent": 38, "fourth": null, "fourth_percent": 0}, "nominal_atomic_percent": {"As": 20.0, "Sb": 38.0, "Te": 42.0}, "method": "One cell of this glass, which learned potentials quenched from the melt and DFT then relaxed. One cell's values scatter about the glass's. The melts were cooled under a load, which was chosen to bring six trial glasses near their measured densities. So fast a quench leaves more disorder than a real glass has, and the composition may really crystallise or unmix. VASP then calculated the cells in r²SCAN+rVV10 at one k-point, without spin. A cell counts as relaxed if no force is over 0.15 eV/Å. A learned potential proposes how the ions follow a strain or a field, and directions in which it slides are pinned. That can leave one cell's modulus a fifth too high. The moduli are Voigt's averages, an upper bound. Neighbours are counted within 0.4 Å of the sum of their covalent radii but not across four-membered rings, and their means are over the atoms. The mean bond length averages each kind of bond's median. The formation energy is from the elements' crystals and molecules, whose runs had their own cutoff and k-meshes, with no correction. The electrons' responses are plain r²SCAN's. The spectrum is of independent electrons on a finer mesh, with the empty bands raised by HSE06's shift. Tauc's line is fitted where α is 100,000 to 400,000 per cm. The index is at 1550 nm, from that spectrum alone. The index leaves out the defects' absorption, below the Tauc gap or under 0.25 eV in r²SCAN. A nearly gapless cell's index can be a fifth from the others'.", "check_against_measurements": {"summary": "Against measurements on chalcogenide films and glasses, this method's mean error, and its root-mean-square error in a change, were: density 3% low and 4% (32 cases, and 1 with no value); Young's modulus 14% low and 20% (32 cases); index 7% high and 11% (18 cases); dielectric constant κ 4% high and 24% (8 cases, and 2 with no value); Tauc gap 22% low and 29% (27 cases). Over amorphous materials of all sorts, they were 1% high and 2% for 50 bond lengths, and 1% high and 13% for 53 coordination numbers. Between like materials the Tauc gap did no better than predicting no change. There were too few cases to judge dielectric constant κ. No formation energy or thermal conductivity was compared.", "properties": {"density": {"bar": "met", "least_change_taken_as_resolved": "10%"}, "Young's modulus": {"bar": "missed, with an error in a change of 20%, against a bar of 13% and 44% for predicting no change", "least_change_taken_as_resolved": "22%"}, "refractive index": {"bar": "missed, with an error in a change of 11%, against a bar of 3.5% and 22% for predicting no change", "least_change_taken_as_resolved": "13%"}, "mean bond length": {"bar": "missed, with an error in a change of 2.7% among films, against a bar of 2% and 22% for predicting no change", "least_change_taken_as_resolved": "4%"}, "mean coordination number": {"bar": "missed, with an error in a change of 13% (15% among films), against a bar of 10% and 69% for predicting no change", "least_change_taken_as_resolved": "17%"}}, "failed": {"Tauc gap, between like materials": "an error in a change of 29%, against a bar of 9% and 24% for predicting no change"}}, "atoms_in_the_cell": {"As": 20, "Sb": 38, "Te": 42}, "density_g_per_cm3": 5.832, "youngs_modulus_gpa": 24.59, "mean_coordination": 2.68, "mean_bond_length_angstrom": 2.798, "formation_energy_ev_per_atom": 0.044, "bulk_modulus_gpa": 17.864, "shear_modulus_gpa": 9.677, "failures": [], "structure_from_the_learned_potential": {"cubic_cell_side_angstrom": 14.602, "positions_angstrom": {"As": [[8.115, 2.914, 12.827], [12.879, 2.943, 9.839], [3.74, 13.846, 0.407], [6.715, 6.482, 11.604], [8.579, 8.013, 11.982], [9.249, 4.15, 10.957], [2.83, 3.354, 14.011], [11.179, 1.126, 4.885], [1.142, 11.813, 13.284], [3.525, 0.407, 2.574], [5.14, 14.216, 4.244], [11.668, 2.737, 6.681], [5.003, 0.651, 11.857], [6.612, 5.566, 6.275], [10.103, 7.713, 1.012], [1.951, 8.773, 6.659], [6.409, 4.779, 8.61], [8.415, 8.9, 14.26], [1.207, 7.792, 8.759], [10.643, 2.178, 10.482]], "Sb": [[5.872, 8.659, 0.493], [4.56, 7.946, 10.955], [10.486, 0.755, 13.025], [0.096, 12.315, 7.2], [6.172, 13.67, 13.767], [8.388, 13.294, 3.894], [9.906, 5.938, 3.851], [3.448, 12.715, 11.195], [6.947, 0.286, 10.041], [10.283, 10.074, 2.58], [2.049, 2.081, 5.038], [2.97, 11.27, 0.553], [13.705, 4.13, 4.145], [10.484, 11.261, 6.708], [3.029, 2.236, 9.558], [8.004, 6.979, 8.09], [9.365, 11.614, 0.219], [7.774, 9.465, 4.228], [4.147, 7.265, 6.482], [12.349, 8.55, 14.343], [3.499, 14.548, 6.341], [5.012, 2.327, 1.476], [13.66, 1.157, 7.586], [13.327, 12.706, 14.378], [1.964, 0.735, 13.503], [7.878, 10.354, 10.594], [11.812, 5.364, 9.176], [4.608, 11.561, 4.221], [12.039, 2.317, 2.623], [1.413, 8.516, 3.635], [13.3, 8.635, 8.494], [3.591, 5.491, 2.682], [14.152, 2.511, 12.191], [14.51, 5.915, 0.344], [8.395, 4.992, 14.552], [10.648, 5.61, 12.812], [9.759, 1.338, 8.036], [2.032, 10.021, 10.127]], "Te": [[13.383, 10.201, 5.893], [11.39, 13.625, 8.363], [4.348, 8.38, 3.762], [12.846, 14.282, 11.905], [6.188, 11.495, 1.879], [9.055, 4.537, 6.285], [7.612, 12.023, 6.315], [1.289, 3.677, 1.713], [1.645, 14.352, 9.676], [9.95, 8.415, 5.697], [5.589, 3.226, 12.199], [10.274, 9.743, 9.25], [8.78, 13.36, 11.768], [13.295, 10.212, 1.81], [2.784, 11.209, 7.188], [0.101, 0.37, 0.986], [10.791, 14.054, 1.06], [1.992, 5.77, 5.003], [11.236, 10.727, 12.836], [12.233, 3.502, 14.024], [7.395, 0.862, 0.979], [9.393, 3.5, 2.197], [12.994, 6.243, 6.799], [11.156, 12.583, 4.095], [2.086, 7.734, 0.937], [5.133, 1.814, 7.675], [0.87, 9.305, 12.615], [7.337, 6.829, 3.038], [14.335, 0.441, 4.744], [13.225, 6.95, 11.005], [5.267, 10.263, 12.751], [1.876, 11.656, 3.203], [5.114, 6.219, 13.703], [14.126, 11.389, 9.829], [6.0, 9.055, 8.634], [1.425, 4.839, 12.301], [5.558, 12.59, 9.232], [8.533, 1.326, 4.933], [1.172, 3.298, 7.568], [13.204, 6.617, 2.905], [3.957, 5.565, 9.06], [5.311, 3.449, 4.025]]}}, "structure_relaxed_by_dft": {"cubic_cell_side_angstrom": 14.842, "positions_angstrom": {"As": [[8.481, 2.955, 13.074], [13.176, 3.173, 9.922], [3.705, 14.131, 0.425], [6.547, 6.451, 11.905], [8.524, 7.926, 12.183], [9.568, 4.235, 11.214], [2.742, 3.283, 14.33], [11.356, 1.065, 4.934], [1.18, 12.141, 13.454], [3.625, 0.554, 2.537], [5.208, 14.517, 4.236], [11.838, 2.726, 6.751], [4.969, 0.738, 12.134], [6.691, 5.742, 6.393], [10.127, 7.883, 0.951], [2.007, 9.001, 6.747], [6.426, 4.933, 8.731], [8.433, 9.013, 14.373], [1.088, 8.01, 8.815], [10.998, 2.272, 10.645]], "Sb": [[5.932, 8.721, 0.508], [4.404, 7.963, 11.274], [10.693, 0.675, 13.207], [0.424, 12.517, 7.199], [6.128, 13.958, 14.018], [8.472, 13.474, 4.098], [10.432, 5.895, 4.463], [3.516, 13.005, 11.298], [6.946, 0.439, 10.342], [10.344, 10.33, 2.331], [1.998, 2.065, 5.169], [2.955, 11.502, 0.526], [13.744, 3.997, 4.094], [10.528, 11.661, 7.071], [3.151, 2.295, 9.691], [8.003, 7.126, 8.283], [9.431, 11.847, 14.737], [8.396, 9.463, 4.428], [4.091, 7.297, 6.555], [12.385, 8.667, 14.52], [3.601, 14.795, 6.385], [5.155, 2.416, 1.319], [13.849, 1.209, 7.752], [13.592, 12.93, 14.553], [1.871, 0.772, 13.768], [7.798, 10.332, 10.975], [12.028, 5.573, 9.264], [4.773, 11.842, 4.131], [12.074, 2.231, 2.566], [1.64, 8.802, 3.698], [13.475, 8.935, 8.425], [3.605, 5.657, 2.726], [14.471, 2.647, 12.258], [14.773, 5.962, 0.455], [8.822, 5.046, 14.814], [11.082, 5.564, 13.046], [9.944, 1.421, 8.266], [2.059, 10.157, 10.304]], "Te": [[13.987, 10.437, 5.803], [11.559, 13.926, 8.614], [4.543, 8.418, 3.794], [13.064, 14.378, 12.119], [6.219, 11.766, 1.75], [9.075, 4.554, 6.695], [7.837, 12.446, 6.732], [1.183, 3.734, 1.847], [1.737, 14.657, 9.796], [10.628, 8.463, 5.823], [5.997, 3.229, 12.319], [10.067, 9.922, 9.351], [8.839, 13.689, 11.925], [13.17, 10.167, 1.948], [3.065, 11.318, 7.386], [0.023, 0.299, 1.033], [10.875, 14.107, 0.948], [2.042, 5.848, 5.076], [11.379, 10.825, 12.959], [12.551, 3.447, 14.258], [7.491, 0.866, 0.951], [9.531, 3.627, 2.353], [13.26, 6.373, 6.865], [11.198, 12.72, 4.148], [1.968, 7.986, 0.916], [5.145, 1.908, 7.69], [0.695, 9.661, 12.768], [7.978, 6.97, 3.27], [14.553, 0.441, 4.904], [13.388, 7.268, 11.003], [5.159, 10.26, 13.058], [1.971, 11.82, 3.278], [5.365, 6.148, 14.238], [14.479, 11.597, 9.812], [5.922, 9.126, 9.094], [1.581, 4.729, 12.382], [5.698, 12.89, 9.446], [8.73, 1.295, 5.021], [1.178, 3.288, 7.703], [13.277, 6.515, 2.844], [3.915, 5.682, 9.15], [5.493, 3.696, 3.821]]}}, "run_times": ["melt and quench on a learned NEP in LAMMPS, and an anneal on PET-MAD-S 1.6, 6 runs (100 atoms): 1,149 to 1,478 s each on 4 vCPUs (AMD EPYC).", "r²SCAN+rVV10 relaxation in VASP, 6 runs (100 atoms): 666 to 1,457 s each on 16 vCPUs (AMD EPYC, Intel Xeon).", "r²SCAN response to a field in VASP, with no result, 3 runs: 101 to 11,066 s each on 16 vCPUs (AMD EPYC).", "r²SCAN+rVV10 elastic constants in VASP, 6 runs (100 atoms): 850 to 1,960 s each on 16 vCPUs (AMD EPYC, Intel Xeon).", "HSE06 levels in VASP, 4 runs (100 atoms): 148 to 281 s each on 16 vCPUs (AMD EPYC, Intel Xeon).", "r²SCAN optical spectrum in VASP, 4 runs (100 atoms): 538 to 921 s each on 16 vCPUs (AMD EPYC, Intel Xeon).", "r²SCAN response to a field in VASP (100 atoms): 6,240 s on 16 vCPUs (AMD EPYC).", "r²SCAN+rVV10 force constants in VASP (100 atoms): 774 s on 16 vCPUs (AMD EPYC)."]}